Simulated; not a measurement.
{"formula": "CuTi2S4", "space_group": "Fd-3m", "property": "phonon-limited electrical resistivity", "method": {"name": "An attempt at harmonic phonons and their coupling to each spin's electrons by linear response in PBEsol, without spin–orbit coupling", "program": "dft", "known_error": "It leaves out magnons and disorder of the spins, and in our tests it gave 0.24 to 0.79 times the measured resistivities of seven magnets that are ordered at 300 K, and Fe's current a polarisation of 21%, against 77% measured in a film (arXiv:2412.20531)."}, "notes": ["It's in PBEsol since the DFT code's linear response in r²SCAN doesn't take magnets.", "The remaining notes are on the crystal's structure and ground state.", "Without a U, r²SCAN can turn an insulating sulfide or selenide with moments into a metal, as r²SCAN did GaV₄S₈ in our tests, though most such metals had no gap in HSE06 either."], "caution": "The crystal's structure or ground state is in some doubt; see the notes after the results.", "values": {"resistivity_300K_microohm_cm": null}, "structure": {"origin_choice": 2, "cell": {"a": 9.982}, "sites": [["Cu", "8a", 0.125, 0.125, 0.125], ["Ti", "16d", 0.5, 0.5, 0.5], ["S", "32e", 0.2547, 0.2547, 0.2547]], "relaxed_in": "r²SCAN", "starting_structure": "a measured one from the Crystallography Open Database"}, "ground_state": {"method": "r²SCAN", "program": "dft", "energy_above_hull_meV_per_atom": 0, "magnetic_order": "ferromagnetic"}, "notes_on_the_results": {"notes": ["No value is given. PBEsol loses its moments, so the response would be of another state than the ground state's. Either state may be the real one.", "The remaining notes are on the crystal's structure and ground state.", "Only estimates put some other structures of this formula higher, so one may still be lower. They rest partly on a stored DFT result in the DFT code's r²SCAN+rVV10, shifted by a fit to the scale of the DFT code's r²SCAN, and partly on a structure that a learned potential relaxed, and DFT didn't.", "DFT often gives a metal weak moments that the real one lacks, so this one's may not be real."]}, "run_times": {"this_property": ["PBEsol single point, 2 runs (14 atoms, spin-polarised): 9 s (4×4×4 k-mesh) and 14 s (7×7×7 k-mesh) on 4 vCPUs (AMD EPYC).", "PBEsol relaxation (14 atoms, 6×6×6 k-mesh, spin-polarised, 5 steps): 11 s on 16 vCPUs (AMD EPYC).", "Together these used 4.5 vCPU-minutes."]}}